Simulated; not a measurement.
{"property": "core-level binding energies and their shifts (XPS)", "surface": "hydroxylated monoclinic HfO₂(-111), with 2.3 terminal OH, 2.3 bridging OH and 2.3 H₂O per nm²", "species": "Sn(NMe2)4 (tetrakis(dimethylamido)tin), after a reaction on the surface. It has become C8H25N4Sn (with H from the slab, bonded to the surface's Hf and O). Within the slab 1 O–H bond opened.", "structure_from": "r²SCAN+rVV10 in our DFT code relaxed it, after a search with a learned potential. That search was for the whole adsorbate and met this product on the way, so other products may lie lower, and the barrier to it wasn't calculated. In that functional it lies at -2.80 eV from the clean slab and the free adsorbate.", "series": ["Core levels of the products of the adsorption of the compounds M(NMe2)4 on hydroxylated monoclinic HfO₂(-111), with 2.3 terminal OH, 2.3 bridging OH and 2.3 H₂O per nm², changing the central atom M", "Core levels of the products of the adsorption of Sn(NMe2)4 on monoclinic HfO₂(-111), changing how the surface is ended"], "slab": "The slab was cut from the bulk crystal, with 3 trilayers, of which the lowest is held. Water was partly split on it, at places that were sought with the learned potential PET-MAD and ranked in r²SCAN+rVV10. Its back has the same ending, which is held too. Here its cell has 48 H, 84 O, 36 Hf, Sn, 8 C and 4 N in all, on 1.31 nm², which makes 0.76 of the added species per nm².", "definition": "A binding energy is the energy that takes one electron out of that atom's core shell, with the other electrons relaxed and the nuclei held, as in the main line of an X-ray photoelectron spectrum (XPS). It counts from the clean face's vacuum level, with the substrate's own lines held where they are on the clean face, as spectra are aligned in practice. A measured spectrum counts from the sample's Fermi level, and so lies several eV lower, so it's the distances between the lines here, the substrate's included, that compare with one. A shift is this line less the other, so that a positive one is a higher binding energy. Its initial-state part is the change in the depth of the shell's Kohn–Sham level without a hole, and its final-state part is the rest, which is negative where the hole is better screened. Satellites, multiplets and vibrations are left out.", "method": "Plane-wave PAW DFT in VASP 6.6.1, in r²SCAN, HSE06 and PBEsol, all on that one structure, with a cutoff of 450 eV, real-space projectors, Gaussian smearing of 0.05 eV, the Γ point, and the Coulomb kernel cut off across the vacuum. The PAW files are H, O, Hf_sv_GW, Sn_d, C and N_GW. Each energy is the difference of two self-consistent total energies, with and without the hole (ΔSCF). The hole is spherical and has no spin, and the rest of the core is frozen. The runs have no spin. The electron leaves the slab. Our own classical correction turns the thin slab, with a hole in every cell, into a thick solid with one hole. It treats the hole as a charge in a layered dielectric (after Komsa and Pasquarello, Phys. Rev. Lett. 110, 095505, 2013), whose permittivity is the slab's own answer to a field in r²SCAN. With a hole the bands' fillings are held, with few or no empty bands, so VASP's warnings of too few bands and of their order are expected. The energy is minimised until a step gains under 3 meV, or for at most 16 steps (twice, if those still gain over 30), in PBEsol from the ground state's orbitals, and then in each other functional from the last one's. That aims at the state which grows out of the ground state, though where the hole pulls an empty level down, electrons can drift into it. Charges are Bader's, from critic2, and count the hole's own. They're only a rough guide to a shift, since a hole makes its atom's basin swell, and the border between two atoms of one element moves easily. So a species' gain of Bader electrons overstates what the hole draws from the slab, most of all where its atom is bonded to the surface. A bond here is a distance within about 0.4 Å of the sum of two covalent radii.", "scale": "The calculation gives only differences, so each functional is made to match one measured line of each element, which no shift depends on: Sn 3d5/2 at 484.9 eV from the Fermi level in white tin (as given by the X-Ray Data Booklet), with HSE06 made to match r²SCAN on SnMe4 gas instead; N 1s at 405.52 eV in NH3 gas (as given by Jana and Herbert, 2023); C 1s at 290.84 eV in CH4 gas (as given by Wang and Chong, 2025); Hf 4f7/2 at 14.2 eV from the Fermi level in hafnium (as given by the X-Ray Data Booklet), with HSE06 made to match r²SCAN on HfCl4 gas instead; O 1s at 539.9 eV in H2O gas (as given by Ozaki et al., 2016). ", "known_errors": "Our lab check was on OH, water and small molecules on oxides, half of them on TiO₂. r²SCAN missed 14 measured shifts between two lines of one element in one sample by 0.30 eV on average, or 11% of their mean size (HSE06 by 0.31 eV and PBEsol by 0.29 eV), and by 1.1 at most, and had the right sign in 14 of the 14 of 0.2 eV or more. It missed 4 distances between lines of unlike elements by 0.34 eV on average, or 0.16% (HSE06 by 0.26 eV and PBEsol by 0.53 eV), and by 0.5 at most. That met our own marks. It had no case like this one, with such a species on this sort of substrate, so these values' errors may be larger. A transition metal's own line in a compound is less sure: r²SCAN missed 6 measured shifts of Ti, Cr, Fe and Co between gases by 0.45 eV on average, or 18% (HSE06 by 0.30 eV). The scale of Sn and Hf is set in a metallic crystal, and carries over to other materials less well. On such scales r²SCAN's binding energies of gases were off from measurements by -0.1 to +0.1 eV for Sn, -1.2 to -0.3 eV for Ti, -1.1 to -0.3 eV for Cr, +0.3 to +0.4 eV for Fe and +0.2 to +0.9 eV for Co (at most 0.3%), and no other element was tested. A distance between such a line and another element's has that error too, and shifts between like compounds should be surer. On the molecules by which we chose the PAW files, r²SCAN's shifts differed on average from those of all-electron PySCF, whose whole core relaxes, by 0.03 eV for Sn (1%; 5 molecules; 0.17 eV in the final-state part alone), 0.04 eV for N (1%; 8 molecules; 0.02 eV in the final-state part alone), 0.05 eV for C (1%; 10 molecules; 0.03 eV in the final-state part alone), 0.04 eV for Hf (2%; 3 molecules; 0.25 eV in the final-state part alone) and 0.03 eV for O (2%; 8 molecules; 0.05 eV in the final-state part alone). In tests on a few insulators and semiconductors, a line moved by 0.03 eV on average and 0.16 at most with the holes twice as far apart, at the same coverage (21 holes, in PBEsol); by 0.03 eV on average and 0.10 at most with a thicker slab (9 holes, in PBEsol); by 0.01 eV on average and 0.08 at most with a finer k-mesh (15 holes, in PBEsol); by 0.03 eV on average and 0.13 at most with a cutoff of 600 eV and exact projectors (9 holes, in r²SCAN). Between our thin slabs of one compound, the distance of the substrate's own lines from each other varies by up to about 0.4 eV (0.7 in SrTiO₃). No shift of a surface species from a free molecule was checked against measurements, and such a one also has the error of the face's vacuum level. The lines are for this coverage, and include the field of the species in the other cells. In three PBEsol tests outside metals, a quarter of the coverage moved a line by 0.14 to 0.37 eV, or 14 to 27% of the species' change to the vacuum level. A line also depends on its structure: bonds 0.02 Å shorter moved one molecule's Hf 4f by 0.22 eV.", "substrate": {"about": "Its own lines are of a hole on one atom near the clean slab's middle, which is only 5 Å under its outermost atoms, moved by their initial-state shifts to the mean of that element's atoms there.", "binding_energy_eV": {"Hf 4f7/2": {"r²SCAN": 20.85, "HSE06": 20.83, "PBEsol": 20.5}, "O 1s": {"r²SCAN": 534.74, "HSE06": 534.72, "PBEsol": 534.89}}, "standard_deviation_of_those_atoms'_levels_in_r²SCAN_eV": {"Hf": 0.04, "O": 0.27}, "electronic_permittivity_in_the_slab's_middle_in_r²SCAN": 4.5, "change_of_the_vacuum_level_from_the_clean_face's_in_r²SCAN_eV": -0.35}, "lines": [{"line": "Sn 3d5/2", "atom": "Sn1", "which_is": "Sn in C8H25N4Sn, bonded to 4 N, and to 2 O of the surface", "atoms_like_it_with_itself": 1, "bond_lengths_ang": {"N": [2.07, 2.08, 2.26, 2.47], "surface O": [2.11, 2.19]}, "height_over_the_clean_face's_outermost_heavy_atom_ang": 1.3, "binding_energy_eV": {"r²SCAN": 491.26, "HSE06": 491.42, "PBEsol": 491.0}, "shifts": [{"from": "free Sn(NMe2)4's Sn bonded to 4 N", "eV": {"r²SCAN": -0.22, "HSE06": -0.16, "PBEsol": -0.33}, "initial-state_part_in_r²SCAN_eV": 0.68, "final-state_part_in_r²SCAN_eV": -0.9}], "in_r²SCAN": {"bader_charge_without_and_with_the_hole_e": [2.29, 2.5], "species'_gain_of_bader_electrons_with_the_hole": 0.23, "correction_for_the_hole's_images_already_included_eV": 2.92}}, {"line": "N 1s", "atom": "N2", "which_is": "N in C8H25N4Sn, bonded to 2 C and Sn, and to Hf of the surface", "atoms_like_it_with_itself": 1, "bond_lengths_ang": {"C": [1.48, 1.48], "Sn": [2.26], "surface Hf": [2.48]}, "height_over_the_clean_face's_outermost_heavy_atom_ang": 0.6, "binding_energy_eV": {"r²SCAN": 402.95, "HSE06": 403.04, "PBEsol": 403.07}, "shifts": [{"from": "free Sn(NMe2)4's N bonded to 2 C and Sn", "eV": {"r²SCAN": -0.43, "HSE06": -0.4, "PBEsol": -0.48}, "initial-state_part_in_r²SCAN_eV": 0.86, "final-state_part_in_r²SCAN_eV": -1.29}], "in_r²SCAN": {"bader_charge_without_and_with_the_hole_e": [-1.22, -1.18], "species'_gain_of_bader_electrons_with_the_hole": 0.2, "correction_for_the_hole's_images_already_included_eV": 2.85}}, {"line": "C 1s", "atom": "C3", "which_is": "C in C8H25N4Sn, bonded to 3 H and N", "atoms_like_it_with_itself": 6, "bond_lengths_ang": {"H": [1.09, 1.1, 1.1], "N": [1.45]}, "height_over_the_clean_face's_outermost_heavy_atom_ang": 2.2, "binding_energy_eV": {"r²SCAN": 290.21, "HSE06": 290.26, "PBEsol": 290.16}, "shifts": [{"from": "free Sn(NMe2)4's C bonded to 3 H and N", "eV": {"r²SCAN": -0.76, "HSE06": -0.72, "PBEsol": -0.79}, "initial-state_part_in_r²SCAN_eV": 0.16, "final-state_part_in_r²SCAN_eV": -0.92}], "in_r²SCAN": {"bader_charge_without_and_with_the_hole_e": [0.4, -0.75], "species'_gain_of_bader_electrons_with_the_hole": 0.1, "range_of_the_like_atoms'_initial-state_shifts_from_this_one_eV": [-0.03, 0.22], "correction_for_the_hole's_images_already_included_eV": 3.01}}, {"line": "C 1s", "atom": "C4", "which_is": "C in C8H25N4Sn, bonded to 3 H and N", "atoms_like_it_with_itself": 2, "bond_lengths_ang": {"H": [1.09, 1.09, 1.1], "N": [1.47]}, "height_over_the_clean_face's_outermost_heavy_atom_ang": 1.5, "binding_energy_eV": {"r²SCAN": 290.83, "HSE06": 290.88, "PBEsol": 290.72}, "shifts": [{"from": "free Sn(NMe2)4's C bonded to 3 H and N", "eV": {"r²SCAN": -0.14, "HSE06": -0.1, "PBEsol": -0.22}, "initial-state_part_in_r²SCAN_eV": 0.82, "final-state_part_in_r²SCAN_eV": -0.96}], "in_r²SCAN": {"bader_charge_without_and_with_the_hole_e": [0.35, -0.79], "species'_gain_of_bader_electrons_with_the_hole": 0.09, "correction_for_the_hole's_images_already_included_eV": 2.91}}, {"line": "N 1s", "atom": "N5", "which_is": "N in C8H25N4Sn, bonded to H, 2 C and Sn", "atoms_like_it_with_itself": 1, "bond_lengths_ang": {"H": [1.02], "C": [1.47, 1.47], "Sn": [2.47]}, "height_over_the_clean_face's_outermost_heavy_atom_ang": 1.2, "binding_energy_eV": {"r²SCAN": 404.85, "HSE06": 404.93, "PBEsol": 404.84}, "shifts": [{"from": "free Sn(NMe2)4's N bonded to 2 C and Sn", "eV": {"r²SCAN": 1.47, "HSE06": 1.49, "PBEsol": 1.29}, "initial-state_part_in_r²SCAN_eV": 1.91, "final-state_part_in_r²SCAN_eV": -0.44}], "in_r²SCAN": {"bader_charge_without_and_with_the_hole_e": [-1.19, -1.21], "species'_gain_of_bader_electrons_with_the_hole": 0.12, "correction_for_the_hole's_images_already_included_eV": 2.9}}, {"line": "N 1s", "atom": "N6", "which_is": "N in C8H25N4Sn, bonded to 2 C and Sn", "atoms_like_it_with_itself": 2, "bond_lengths_ang": {"C": [1.44, 1.45], "Sn": [2.07]}, "height_over_the_clean_face's_outermost_heavy_atom_ang": 2.9, "binding_energy_eV": {"r²SCAN": 402.5, "HSE06": 402.56, "PBEsol": 402.64}, "shifts": [{"from": "free Sn(NMe2)4's N bonded to 2 C and Sn", "eV": {"r²SCAN": -0.88, "HSE06": -0.88, "PBEsol": -0.9}, "initial-state_part_in_r²SCAN_eV": -0.08, "final-state_part_in_r²SCAN_eV": -0.8}], "in_r²SCAN": {"bader_charge_without_and_with_the_hole_e": [-1.29, -1.19], "species'_gain_of_bader_electrons_with_the_hole": 0.14, "range_of_the_like_atoms'_initial-state_shifts_from_this_one_eV": [0.0, 0.06], "correction_for_the_hole's_images_already_included_eV": 3.08}}, {"line": "Hf 4f7/2", "atom": "Hf7", "which_is": "surface Hf bonded to 6 O, and to N of the species", "atoms_like_it_with_itself": 1, "bond_lengths_ang": {"O": [2.05, 2.1, 2.16, 2.17, 2.18, 2.19], "species N": [2.48]}, "height_over_the_clean_face's_outermost_heavy_atom_ang": -1.9, "binding_energy_eV": {"r²SCAN": 20.91, "HSE06": 20.94, "PBEsol": 20.54}, "shifts": [{"from": "the substrate's own line", "eV": {"r²SCAN": 0.06, "HSE06": 0.11, "PBEsol": 0.04}, "initial-state_part_in_r²SCAN_eV": 0.08, "final-state_part_in_r²SCAN_eV": -0.02}], "in_r²SCAN": {"bader_charge_without_and_with_the_hole_e": [2.65, 2.76], "correction_for_the_hole's_images_already_included_eV": 2.61}}, {"line": "O 1s", "atom": "O8", "which_is": "surface O bonded to H and Hf, and to Sn of the species", "atoms_like_it_with_itself": 2, "bond_lengths_ang": {"H": [0.96], "Hf": [2.19], "species Sn": [2.11]}, "height_over_the_clean_face's_outermost_heavy_atom_ang": 0.0, "binding_energy_eV": {"r²SCAN": 536.48, "HSE06": 536.46, "PBEsol": 536.44}, "shifts": [{"from": "the substrate's own line", "eV": {"r²SCAN": 1.74, "HSE06": 1.74, "PBEsol": 1.55}, "initial-state_part_in_r²SCAN_eV": 0.89, "final-state_part_in_r²SCAN_eV": 0.85}], "in_r²SCAN": {"bader_charge_without_and_with_the_hole_e": [-1.3, null], "range_of_the_like_atoms'_initial-state_shifts_from_this_one_eV": [0.0, 0.18], "correction_for_the_hole's_images_already_included_eV": 2.77}}], "agreement_of_the_functionals": {"shifts_whose_sign_they_agree_on": 7, "shifts_whose_sign_they_disagree_on": 0, "other_shifts_within_0.1_eV_of_zero_in_one_or_more": 1, "their_mean_span": "0.11 eV, or 16% of the shifts' mean size"}, "clean_face's_top_atoms'_binding_energies_in_r²SCAN_eV": ["O bonded to 2 H and Hf, 0.0 Å deep: 537.98", "Hf bonded to 6 O, 2.1 Å deep: 21.13", "O bonded to H and Hf, 0.3 Å deep: 535.97", "O bonded to H and 2 Hf, 1.0 Å deep: 536.33", "Hf bonded to 7 O, 2.6 Å deep: 21.05", "O bonded to 3 Hf, 1.7 Å deep: 534.41", "O bonded to 4 Hf, 3.0 Å deep: 535.10", "O bonded to 3 Hf, 2.3 Å deep: 534.28"], "structure": {"about": "In Å, with z along the outward normal. The atoms with lines are numbered, and the rest of the species and the slab's nearest atoms follow.", "cell_ang": [[11.87, 0.0, 0.0], [-4.945, 11.033, 0.0], [0.0, 0.0, 27.0]], "atoms": ["Sn1 0.00 0.00 0.00", "N2 -1.46 -1.56 -0.72", "C3 1.97 -2.29 0.88", "C4 2.91 1.80 0.18", "N5 1.46 1.99 -0.04", "N6 -1.06 0.74 1.61", "Hf7 -1.48 -2.01 -3.16", "O8 -0.97 1.34 -1.31", "H 1.34 2.26 -1.01", "C -2.79 -1.05 -0.29", "C -1.25 -2.79 0.06", "H -2.89 -1.07 0.80", "H -3.58 -1.69 -0.70", "H -2.95 -0.04 -0.65", "H -0.32 -3.27 -0.20", "H -2.07 -3.50 -0.14", "H -1.26 -2.60 1.14", "C 1.85 -0.48 2.42", "N 1.47 -0.95 1.11", "H 1.42 0.50 2.62", "H 2.94 -0.40 2.51", "H 1.51 -1.15 3.23", "H 1.52 -3.04 1.56", "H 1.80 -2.63 -0.14", "H 3.06 -2.33 1.04", "C -2.09 1.75 1.54", "C -1.27 -0.10 2.77", "H -2.03 2.44 2.40", "H -2.01 2.34 0.63", "H -3.11 1.32 1.55", "H -1.09 0.44 3.71", "H -0.60 -0.96 2.76", "H -2.31 -0.49 2.82", "C 0.99 3.12 0.79", "H 3.28 0.98 -0.44", "H 3.09 1.55 1.22", "H 3.46 2.72 -0.08", "H -0.04 3.38 0.53", "H 1.62 4.00 0.64", "H 1.01 2.82 1.84", "H -0.77 2.26 -1.13", "H 2.25 -0.56 -1.11", "O -0.21 -0.44 -3.55", "H 0.83 -2.17 -1.93", "O -0.48 -2.93 -4.76", "O -2.60 -0.19 -2.90", "O -2.44 -3.94 -2.91", "O 0.33 -2.91 -2.32", "O -3.24 -2.01 -4.46", "Hf -1.35 1.38 -3.47", "O 1.43 -0.43 -1.60", "H -1.00 -5.19 -1.09", "H -4.06 -3.93 -1.05", "H -3.38 3.43 -1.06", "O 0.73 1.95 -3.43", "O -6.07 -6.53 -2.24", "O -4.85 -3.91 -1.59", "H -4.92 1.53 -1.84", "O -1.79 3.46 -2.94", "H -5.57 -5.78 -1.86", "O 3.77 -0.23 -2.92", "O -3.26 -7.60 -2.79", "H -6.14 -2.93 -1.23", "O -1.34 -6.08 -1.26"]}, "run_times": ["the ground state of a slab in VASP, in PBEsol and then r²SCAN and then HSE06, with its answer to a field (181 atoms): 4,579 s on 16 vCPUs (AMD EPYC).", "a core hole of a slab in VASP, in PBEsol and then r²SCAN and then HSE06, 8 runs (181 atoms): 2,298 to 5,264 s each on 16 vCPUs (AMD EPYC, Intel Xeon)."]}